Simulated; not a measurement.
{"formula": "Ba2ZnAl7", "space_group": "P-4m2", "property": "relaxed structure and formation energy", "method": {"name": "r²SCAN", "program": "dft", "known_error": "On alloys and other crystals with few anions or none in our tests, it missed measured formation enthalpies by 0.05 eV per atom and volumes by 1.5% on average. Its competing phases and elements may have used one too. Put on one zero, their energies agreed within 0.13 meV per atom in nine of ten, but about one magnetic run in fifty ended in another state."}, "notes": ["A learned potential took the relaxation's first steps, and DFT finished it. No distortion of lower symmetry was looked for, except any that an order of spins or orbitals brings, so the crystal may be unstable against one.", "The hull is built from a list of measured and predicted phases of these elements, in the same method. Most of those were relaxed by a learned potential and then loosely by DFT, which in a few left the potential's cell as it was.", "The states at the Fermi level are averaged over about 0.1 eV.", "A label such as Al1 counts that element's sites, in the structure's order.", "The formation energy is relative to bcc Ba, hcp Zn and fcc Al.", "Our list of phases has no other structure of this formula, so none was compared."], "values": {"formation_energy_eV_per_atom": -0.275, "energy_above_hull_meV_per_atom": 10, "cohesive_energy_eV_per_atom": 3.34, "band_gap_eV": 0.0, "states_at_fermi_level_per_eV_per_atom": 0.25, "unenhanced_sommerfeld_coefficient_mJ_per_K2_per_mol_of_atoms": 0.6, "density_g_per_cm3": 3.76, "volume_Å3_per_atom": 23.35, "magnetic_order": "none", "dimensions_of_bonding": 3, "is_polar": false, "nearest_neighbours_Å": {"Al–Al": 2.69, "Zn–Al": 2.69, "Ba–Al": 3.48}, "neighbours": {"Ba": "14 Al at 3.48 to 3.65 Å and 2 Zn at 3.61 Å", "Zn": "8 Al (4 at 2.69 and 4 at 3.21 Å) and 4 Ba at 3.61 Å [distorted cuboctahedron]", "Al1": "4 Al at 2.69 Å, 4 Zn at 3.21 Å and 4 Ba at 3.61 Å [distorted cuboctahedron]", "Al2 and Al3": "8 Al (4 at 2.72 and 4 at 3.21 Å) and 4 Ba at 3.65 Å [distorted cuboctahedron]", "Al4": "5 Al at 2.72 Å and 4 Ba at 3.48 Å", "Al5": "2 Zn at 2.69 Å, 3 Al (2 at 2.69 and 1 at 2.72 Å) and 4 Ba at 3.49 Å"}, "lowest_mixture_of_other_formulas": [{"formula": "BaAl4", "space_group": "I4/mmm", "share_of_atoms": 0.5, "formation_energy_eV_per_atom": -0.28, "structure_is_from": "the Materials Project"}, {"formula": "BaZnAl3", "space_group": "I4mm", "share_of_atoms": 0.5, "formation_energy_eV_per_atom": -0.29, "structure_is_by_analogy": true}], "energy_above_that_mixture_meV_per_atom": 10}, "structure": {"cell": {"a": 4.535, "c": 11.349}, "sites": [["Ba", "2g", 0, 0.5, 0.248], ["Zn", "1a", 0, 0, 0], ["Al", "1b", 0.5, 0.5, 0], ["Al", "1c", 0.5, 0.5, 0.5], ["Al", "1d", 0, 0, 0.5], ["Al", "2g", 0, 0.5, 0.6331], ["Al", "2g", 0, 0.5, 0.8732]], "relaxed_in": "r²SCAN", "before_relaxation": {"source": "a calculated one from the Alexandria database", "space_group": "P-4m2", "cell": {"a": 4.589, "c": 11.206}, "sites": [["Ba", "2g", 0, 0.5, 0.2482], ["Zn", "1a", 0, 0, 0], ["Al", "1b", 0.5, 0.5, 0], ["Al", "1c", 0.5, 0.5, 0.5], ["Al", "1d", 0, 0, 0.5], ["Al", "2g", 0, 0.5, 0.6323], ["Al", "2g", 0, 0.5, 0.8738]]}}, "notes_on_the_results": {"notes": ["The relaxed crystal is itself among the listed phases, one from Alexandria.", "No moments survive from a start with parallel spins."]}, "run_times": {"relaxation_and_ground_state": ["The learned potential PET-MAD, first guess at the structure, which DFT may not use (10 atoms): 9 s on 4 vCPUs (Intel Xeon).", "r²SCAN single point, 4 runs (10 atoms): from 9 s (128 k-points, light settings) to 16 s (384 k-points) on 4 vCPUs (AMD EPYC), summing to 51 s.", "r²SCAN relaxation, 2 runs (10 atoms): 9 s (192 k-points, 6 steps) and 11 s (384 k-points, 4 steps) on 16 vCPUs (AMD EPYC).", "r²SCAN single point with band energies (10 atoms, 196 k-points, bands at 93 k-points): 10 s on 16 vCPUs (AMD EPYC).", "Together these used 12 vCPU-minutes."]}}